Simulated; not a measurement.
{"formula": "Hf4FeSi", "space_group": "P4/mcc", "property": "Bader charges", "method": {"name": "r²SCAN, with Bader's analysis of the density", "program": "our DFT code", "known_error": "In our tests on over 100 crystals, our DFT code's and VASP's mean charges of an element differed by 0.01 e in the median, and by about 0.3 e at most, in perchlorates, where our DFT code's match a calculation with all the electrons."}, "notes": ["A Bader charge is not an oxidation state: in a salt it's usually smaller, and in an alloy it also counts how the atoms share the space.", "Our own script averages the atoms' charges, and gives any maximum of the density on a bond between two like atoms of a non-metal or metalloid to those atoms.", "Electrons between the atoms, as in an electride, count as an atom's unless the density has a maximum there.", "The values leave out spin–orbit coupling.", "The remaining notes are on the crystal's structure and ground state.", "r²SCAN puts the magnetic metals Cr, Fe and Co too low in energy beside many of their compounds, so one that has been made can seem unstable, most of all where that element is among its competing phases.", "r²SCAN can give a metal moments that are too large, or that the real one lacks, and can choose the wrong order."], "values": {"mean_charges_e": {"Hf": 0.8, "Fe": -1.54, "Si": -1.67}, "mean_basin_volumes_Å3": {"Hf": 17.8, "Fe": 18.7, "Si": 20.8}}, "structure": {"cell": {"a": 6.538, "c": 5.181}, "sites": [["Hf", "8m", 0.1566, 0.3363, 0], ["Fe", "2a", 0, 0, 0.25], ["Si", "2c", 0.5, 0.5, 0.25]], "relaxed_in": "r²SCAN", "starting_structure": "a calculated one from the Alexandria database"}, "ground_state": {"method": "r²SCAN", "program": "our DFT code", "energy_above_hull_meV_per_atom": 84, "magnetic_order": "ferromagnetic"}, "run_times": {"this_property": ["Our DFT code, r²SCAN single point with Bader charges (12 atoms, 384 k-points, spin-polarised): 82 s on 16 vCPUs (Intel Xeon)."]}}